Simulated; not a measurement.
{"formula": "BaCaHfSnO6", "space_group": "F-43m", "property": "spin–orbit splittings at the band edges", "method": {"name": "r²SCAN with spin–orbit coupling", "program": "dft", "known_error": "In our tests on 11 semiconductors with no atom heavier than tellurium, r²SCAN's split-off energies were typically 5% under the measured ones (in Carrier and Wei, arXiv:cond-mat/0403409), while its gaps are usually too narrow, and its spin splittings have had only one test against measurement (Sakano et al., arXiv:1205.3005)."}, "notes": ["The bands, and so the gap, were made self-consistent with spin–orbit coupling, with no atom moved.", "The remaining notes are on the crystal's structure and ground state.", "The gap in r²SCAN is typically 20 to 30% too narrow, by our tests."], "structure": {"cell": {"a": 8.205}, "sites": [["Ba", "4a", 0, 0, 0], ["Ca", "4b", 0.5, 0.5, 0.5], ["Hf", "4c", 0.25, 0.25, 0.25], ["Sn", "4d", 0.75, 0.75, 0.75], ["O", "24g", -0.0009, 0.25, 0.25]], "relaxed_in": "r²SCAN", "starting_structure": "a calculated one from the Alexandria database"}, "values": {"r²SCAN_gap_without_the_coupling_eV": 4.69, "r²SCAN_gap_with_the_coupling_eV": 4.69, "valence_top_at": "Γ", "conduction_bottom_at": "Γ", "valence_split_off_energy_eV": 0.018, "valence_spin_splitting_meV": 0, "conduction_spin_splitting_meV": 0, "conduction_spin_splitting_coefficient_α_eV_Å": "under 0.05"}, "ground_state": {"method": "r²SCAN", "program": "dft", "energy_above_hull_meV_per_atom": 90, "magnetic_order": "none"}, "notes_on_the_results": {"notes": ["Without the coupling, the valence edge at Γ is a threefold level. With it, the edge there is fourfold, counting spins, and a twofold level lies 18 meV lower, which is the split-off energy.", "Without the coupling, the conduction edge isn't a threefold level that lies clear of the other bands, so it gets no split-off energy.", "Spins at the valence edge: the band's two branches lie within 1 meV of each other. At Γ the level is fourfold, or nearly, so no one linear coefficient describes it.", "Spins at the conduction edge: the band's two branches lie within 1 meV of each other. Near Γ they have no splitting that is linear in k, or one with a coefficient under 0.05 eV Å."]}, "run_times": {"this_property": ["r²SCAN+SOC single point with band energies (10 atoms, 4×4×4 k-mesh, with a search for the band edges over many further k-points): 12 s on 16 vCPUs (AMD EPYC)."]}}